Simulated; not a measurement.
{"formula": "AgSbF6", "space_group": "R-3", "property": "phonon spectrum", "method": {"name": "harmonic phonons by finite displacements in r²SCAN", "program": "The DFT code for the forces and phonopy 4.13 for the interpolation, with our own scripts for the force constants and sums", "known_error": "In our tests of r²SCAN on insulators without moments, the highest optical frequency at Γ, without any longitudinal shift, was typically 1.3% from the measured one (91 crystals) and the entropy at 298 K 1.2% (62), with nine in ten within about 6 and 4%, but one soft polar mode was 30% too low."}, "notes": ["The force constants are from frozen waves at 4 distinct wavevectors, on a superlattice that is at least 10 Å across.", "The LO–TO splitting is from Born charges and ε∞ found by perturbation theory with r²SCAN.", "The optical frequencies at Γ are without the shift of the longitudinal modes.", "The sums over the modes are given whether or not the crystal survives to each temperature, and leave out anharmonicity and thermal expansion.", "An instability between the calculated wavevectors could be missed, as could a weak one to a uniform strain.", "The Debye temperature is that of a Debye spectrum with the same mean frequency, and can lie far from the usual one, which rests on the sound waves.", "Wavevectors q are in the reciprocal axes of the conventional cell.", "The values leave out spin–orbit coupling.", "The remaining notes are on the crystal's structure and ground state.", "r²SCAN puts Cu's and Ag's filled d levels too high, so such a compound's gap is typically 1 to 2 eV too narrow, and can close."], "caution": "Some of these results are doubtful; see the notes after them.", "values": {"has_imaginary_modes": null, "highest_frequency_cm-1": 678, "optical_frequencies_at_gamma_cm-1": [76, 76, 84, 84, 97, 127, 171, 171, 207, 260, 267, 267, 269, 269, 273, 542, 542, 613, 619, 619, 631], "highest_longitudinal_frequency_at_gamma_cm-1": 678, "frequencies_at_zone_boundary_cm-1": {"q = (0, 1/2, 1)": [16, 22, 28, 54, 76, 90, 93, 96, 106, 179, 182, 195, 257, 269, 269, 277, 279, 297, 544, 576, 610, 625, 628, 639], "q = (1/2, 0, 1/2)": [22, 31, 45, 53, 60, 72, 98, 111, 137, 173, 179, 186, 261, 263, 270, 274, 281, 296, 552, 556, 613, 618, 620, 659], "q = (0, 0, 3/2)": [40, 40, 45, 45, 50, 73, 101, 101, 154, 170, 170, 208, 263, 263, 273, 273, 275, 286, 549, 549, 613, 615, 615, 678]}, "dispersion_cm-1": {"(ζ, 0, 0)": {"ζ = 0": [0, 0, 0, 76, 76, 84, 97, 100, 127, 171, 173, 207, 260, 267, 269, 269, 273, 301, 542, 542, 613, 619, 631, 664], "ζ = 3/8*": [18, 37, 40, 49, 62, 79, 96, 110, 129, 175, 180, 190, 260, 263, 269, 275, 278, 299, 549, 554, 613, 621, 623, 657], "ζ = 3/4*": [12, 33, 40, 53, 67, 78, 95, 102, 139, 172, 179, 198, 257, 267, 272, 276, 278, 291, 550, 553, 612, 617, 629, 658], "ζ = 9/8*": [21, 30, 42, 56, 59, 82, 94, 101, 144, 171, 173, 207, 260, 265, 271, 274, 280, 287, 545, 552, 612, 618, 619, 671], "ζ = 3/2": [16, 22, 28, 54, 76, 90, 93, 96, 106, 179, 182, 195, 257, 269, 269, 277, 279, 297, 544, 576, 610, 625, 628, 639]}, "(ζ, ζ, 0)": {"ζ = 0": [0, 0, 0, 76, 76, 84, 97, 100, 127, 171, 173, 207, 260, 267, 269, 269, 273, 301, 542, 542, 613, 619, 631, 664], "ζ = 1/6*": [12, 32, 43, 52, 62, 83, 94, 108, 130, 175, 178, 193, 259, 265, 269, 272, 277, 300, 547, 550, 613, 621, 627, 658], "ζ = 1/4*": [20, 27, 37, 60, 65, 75, 95, 108, 128, 176, 182, 187, 260, 263, 270, 273, 283, 297, 553, 554, 612, 620, 629, 651], "ζ = 1/3*": [21, 23, 30, 65, 69, 72, 96, 104, 121, 180, 183, 186, 258, 266, 271, 271, 289, 292, 551, 563, 611, 622, 633, 642], "ζ = 1/2": [16, 22, 28, 54, 76, 90, 93, 96, 106, 179, 182, 195, 257, 269, 269, 277, 279, 297, 544, 576, 610, 625, 628, 639]}, "(0, 0, ζ)": {"ζ = 0": [0, 0, 0, 76, 76, 84, 84, 114, 127, 171, 171, 214, 267, 267, 269, 269, 273, 287, 542, 542, 613, 619, 619, 678], "ζ = 3/8*": [13, 13, 17, 70, 70, 89, 89, 105, 135, 171, 171, 213, 266, 266, 270, 270, 274, 287, 543, 543, 613, 619, 619, 678], "ζ = 3/4*": [25, 25, 32, 60, 60, 92, 95, 95, 145, 171, 171, 211, 265, 265, 272, 272, 274, 287, 545, 545, 613, 617, 617, 678], "ζ = 9/8*": [35, 35, 44, 51, 51, 79, 99, 99, 151, 170, 170, 209, 264, 264, 272, 272, 275, 286, 548, 548, 613, 616, 616, 678], "ζ = 3/2": [40, 40, 45, 45, 50, 73, 101, 101, 154, 170, 170, 208, 263, 263, 273, 273, 275, 286, 549, 549, 613, 615, 615, 678]}}, "density_of_states": {"bin_width_cm-1": 40, "percent_of_modes": [12, 12, 10, 3, 12, 1, 19, 6, 0, 0, 0, 0, 0, 7, 2, 13, 4]}, "mean_frequency_cm-1": 268, "mean_frequency_by_element_cm-1": {"Ag": 77, "Sb": 240, "F": 304}, "debye_temperature_of_the_mean_frequency_K": 513, "widest_gap_cm-1": 241, "branch_groups": [{"branches": 9, "range_cm-1": [0, 154], "kinetic_energy_percent": {"F": 51, "Ag": 32, "Sb": 17}}, {"branches": 3, "range_cm-1": [170, 214], "kinetic_energy_percent": {"F": 96}}, {"branches": 6, "range_cm-1": [257, 301], "kinetic_energy_percent": {"F": 87, "Sb": 12}}, {"branches": 2, "range_cm-1": [542, 576], "kinetic_energy_percent": {"F": 100}}, {"branches": 4, "range_cm-1": [610, 678], "kinetic_energy_percent": {"F": 83, "Sb": 17}}], "zero_point_energy_meV_per_atom": 49.8, "vibrational_free_energy_meV_per_atom": {"50 K": 48, "100 K": 43, "200 K": 24, "298 K": -5, "600 K": -130, "1000 K": -354}, "vibrational_entropy_J_per_K_mol_atoms": {"50 K": 6.6, "100 K": 13.3, "200 K": 23.8, "298 K": 31.6, "600 K": 47.3, "1000 K": 59.6}, "isochoric_heat_capacity_J_per_K_mol_atoms": {"50 K": 7.3, "100 K": 12.4, "200 K": 18.0, "298 K": 20.8, "600 K": 23.7, "1000 K": 24.5}, "isochoric_specific_heat_at_298_K_J_per_g_K": 0.484, "mean_on_site_force_constant_N_per_m": {"Ag": 54, "Sb": 796, "F": 152}, "rms_displacement_along_one_axis_at_298_K_Å": null, "rms_displacement_along_one_axis_at_0_K_Å": null, "rms_displacement_by_axis_at_298_K_Å": null}, "structure": {"cell": {"a": 5.275, "c": 15.747}, "sites": [["Ag", "3a", 0, 0, 0], ["Sb", "3b", 0, 0, 0.5], ["F", "18f", -0.0118, 0.2867, 0.5701]], "relaxed_in": "r²SCAN", "starting_structure": "a calculated one from the Alexandria database"}, "ground_state": {"method": "r²SCAN", "program": "dft", "energy_above_hull_meV_per_atom": 0, "magnetic_order": "none"}, "notes_on_the_results": {"notes": ["No mode is imaginary at the wavevectors that were calculated. Between them the interpolation dips to 10i cm⁻¹ in a few modes, which is probably its own error. Calculated directly at q = (0, 1/5, 2/5), where it gave 7i, the lowest mode is 10 cm⁻¹.", "The zone's boundary is listed only where a wave doubles the cell. The softest mode there has 39% of its kinetic energy on Ag, 33% on Sb and 28% on F, and moves the atoms mostly perpendicular to c. Ag moves furthest.", "The displacements are unsettled and may be far off, and the sums at 50 to 200 K are less sure than the rest, since they rest on the longest waves, which the interpolation makes too soft.", "A mode at Γ or on the zone's boundary is too soft, beside the calculation's noise, to be sure of its frequency or that it's real.", "The dispersion's lines are in the reciprocal axes of the conventional cell, and run from Γ up to the wave that doubles the primitive cell. A point with * is interpolated, which is least sure for the lowest branches, and can make a real mode imaginary. At ζ = 0 the longitudinal modes have their shift for that direction. Here the interpolation may well make the lowest modes too soft."]}, "run_times": {"this_property": ["r²SCAN single point, 12 runs (8 atoms, 200 k-points): 14 to 45 s each on 4 vCPUs (Intel Xeon), summing to 7.0 min.", "r²SCAN single point, 44 runs: from 7 s (16 atoms, 100 k-points) to 64 s (40 atoms, 40 k-points) on 16 vCPUs, summing to 18 min.", "r²SCAN DFPT permittivity and Born charges with their ground state (8 atoms, 5×5×5 k-mesh, further k-points of its own for the field's response): 21 s on 16 vCPUs (Intel Xeon).", "phonopy, phonon spectrum and thermal properties from given force constants (8 atoms): 2 s on 4 vCPUs (AMD EPYC).", "phonopy, phonon density of states from given force constants (8 atoms): 2 s on 4 vCPUs (AMD EPYC).", "phonopy, phonon dispersion from given force constants (8 atoms): 1 s on 4 vCPUs (AMD EPYC).", "Together these used 5.4 vCPU-hours."]}}